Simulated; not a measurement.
{"formula": "Ca5SnS6", "space_group": "C2/m", "property": "Seebeck coefficient against doping and temperature", "of": {"carriers": "holes"}, "method": {"name": "Boltzmann equation at a constant relaxation time, on r²SCAN's bands with spin–orbit coupling", "program": "The DFT code and BoltzTraP2 26.3.1", "known_error": "In our only tests with gaps over 1 eV in r²SCAN, on three oxides and TiCoSb, whose gaps reach 2.2 eV, it fell short of all 14 measured coefficients, typically by a third."}, "notes": ["BoltzTraP2 interpolated the bands from 454 k-points that symmetry leaves distinct, and misses further points near the edges by about 1 meV.", "Each mass is that of one parabolic band with as many holes and the same conductivity or Seebeck coefficient.", "The values without an axis are for grains of all orientations side by side. In so low a symmetry the axes are the conductivity's principal ones, which are found anew at each doping and temperature.", "While one sign of carrier conducts, the coefficient depends on how the relaxation time changes with energy, and not on its length. The second set of values has scattering in proportion to the density of states, which in doped crystals missed measurements by more, nearly always falling short, and sometimes had the wrong sign.", "The highest power factor is sought among the dopings of 10¹⁷ to 10²¹ per cm³ that give the coefficient the carriers' own sign, and leave the Fermi level within 0.5 eV of the gap.", "Doping only moves the Fermi level in the static crystal's bands, which is crude at 10²¹ per cm³. Phonon drag and polarons are left out, and whether the crystal can be so doped or so heated isn't calculated.", "The remaining notes are on the crystal's structure and ground state.", "The gap in r²SCAN is typically 20 to 30% too narrow, by our tests."], "values": {"net_doping_per_cm3": [1e+18, 1e+19, 1e+20, 1e+21], "seebeck_coefficient_microvolt_per_K": {"300 K": [693, 494, 298, 114], "600 K": [749, 551, 352, 152], "900 K": [765, 566, 367, 162]}, "seebeck_coefficient_with_scattering_by_density_of_states_microvolt_per_K": {"300 K": [631, 434, 244, 88], "600 K": [727, 529, 332, 147], "900 K": [764, 566, 368, 172]}, "seebeck_coefficient_by_axis_microvolt_per_K": {"best conducting": {"300 K": [680, 481, 285, 100], "600 K": [735, 536, 338, 137], "900 K": [753, 554, 355, 150]}, "second": {"300 K": [685, 487, 291, 148], "600 K": [781, 583, 384, 177], "900 K": [786, 588, 388, 180]}, "third": {"300 K": [746, 548, 350, 114], "600 K": [749, 550, 352, 154], "900 K": [765, 567, 368, 163]}}, "conductivity_over_relaxation_time_1e18_per_ohm_m_s": {"300 K": [0.01, 0.1, 1.0, 9.1], "600 K": [0.0082, 0.082, 0.81, 7.3], "900 K": [0.0066, 0.066, 0.66, 5.9]}, "conductivity_over_relaxation_time_by_axis_1e18_per_ohm_m_s": {"best conducting": {"300 K": [0.019, 0.19, 1.9, 15], "600 K": [0.014, 0.14, 1.3, 11], "900 K": [0.01, 0.1, 1.0, 8.9]}, "second": {"300 K": [0.0062, 0.062, 0.61, 6.7], "600 K": [0.0061, 0.061, 0.62, 6.2], "900 K": [0.0056, 0.056, 0.56, 5.4]}, "third": {"300 K": [0.0054, 0.054, 0.56, 5.2], "600 K": [0.0049, 0.049, 0.48, 4.3], "900 K": [0.004, 0.039, 0.39, 3.5]}}, "fermi_level_below_the_valence_band_top_eV": {"300 K": [-0.14, -0.08, -0.02, 0.06], "600 K": [-0.34, -0.22, -0.1, 0.04], "900 K": [-0.56, -0.38, -0.2, 0.0]}, "conductivity_mass_in_electron_masses": {"300 K": [2.8, 2.8, 2.8, 3.1], "600 K": [3.4, 3.5, 3.5, 3.8], "900 K": [4.2, 4.3, 4.3, 4.7]}, "seebeck_mass_in_electron_masses": {"300 K": [4.7, 4.7, 4.7, 4.2], "600 K": [3.6, 3.6, 3.6, 3.1], "900 K": [2.7, 2.7, 2.7, 2.3]}, "highest_power_factor_over_relaxation_time_1e10_W_per_m_K2_s": {"300 K": 13, "600 K": 18, "900 K": 16}, "doping_at_that_power_factor_per_cm3": {"300 K": 5e+20, "600 K": 7e+20, "900 K": 7e+20}, "seebeck_coefficient_at_that_power_factor_microvolt_per_K": {"300 K": 167, "600 K": 189, "900 K": 198}, "gap_of_these_bands_eV": 2.18}, "structure": {"cell": {"a": 7.02, "b": 12.158, "c": 7.015, "beta": 109.49}, "sites": [["Ca", "2a", 0, 0, 0], ["Ca", "4g", 0, 0.3351, 0], ["Ca", "4h", 0, 0.1672, 0.5], ["Sn", "2d", 0, 0.5, 0.5], ["S", "4i", 0.2454, 0, 0.7534], ["S", "8j", 0.2462, 0.1694, 0.247]], "relaxed_in": "r²SCAN", "starting_structure": "a calculated one from the Alexandria database"}, "ground_state": {"method": "r²SCAN", "program": "dft", "energy_above_hull_meV_per_atom": 33, "magnetic_order": "none"}, "notes_on_the_results": {"notes": ["The bands have a gap of 2.18 eV, against a gap of 2.18 eV without spin–orbit coupling.", "Within 0.3 eV of their top, the valence bands have maxima at the zone-boundary point k = (0, 0, 0.5) (one valley). Here k is in the reciprocal axes of the conventional cell. Valleys with a barrier of under 15 meV between them count as one."]}, "run_times": {"this_property": ["r²SCAN+SOC single point with band energies, 3 runs (12 atoms, 36 k-points): from 23 s (bands at 46 k-points) to 1.9 min (bands at 280 k-points) on 16 vCPUs (AMD EPYC), summing to 3.2 min.", "BoltzTraP2, band interpolation and Boltzmann transport (12 atoms, 9 bands, 454 irreducible k-points): 6 s on 4 vCPUs (AMD EPYC).", "BoltzTraP2, band interpolation and search for valleys (12 atoms, 9 bands, 454 irreducible k-points): 4 s on 4 vCPUs (AMD EPYC).", "Together these used 52 vCPU-minutes."]}}